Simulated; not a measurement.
{"formula": "BaCa2Au3", "space_group": "Cmmm", "property": "orbital make-up of the electronic states", "method": {"name": "r²SCAN, with Löwdin's projections of the states", "program": "our DFT code", "known_error": "In our tests on 61 crystals, our DFT code and VASP agreed within 0.05 eV on a centre and 1 point on a share nine times in ten, but another choice of orbitals often changes a share by 10 to 60% of itself, and typically moves a centre by 0.1 eV, or by 0.3 for an early metal's d and 0.7 for a metal's p."}, "notes": ["Our DFT code projects the states on free atoms' orbitals, made orthogonal by Löwdin's method, and our own script averages over energy, so counts and shares are approximate.", "A shell's centre is the mean energy of the middle 80% of its filled states, over all its element's atoms, and its marks are the means around their 10% and 90% points. Its count includes its share of the bonds, so a formally empty shell has one too.", "Energies are from the Fermi level, and states are counted down to −12 eV, or −17 for Ba 5p. A shell may have gaps between its marks, so its centre is a mean and needn't be a level. Weight in a distant band can pull a mark far out, and the centre too.", "Densities of states are of both spins, and are converged to about 5%, except beside narrow peaks and in dips. Those at the Fermi level are averaged over about 0.1 eV, so beside a steep edge they take in its tail.", "The empty d shells of Ba and Ca are projected on for the shares, and not for the counts.", "The d shells of Ba and Ca are wide enough to take in part of the neighbours' states, so their weight at the Fermi level can be too high.", "These states are calculated without spin–orbit coupling, which would split Au 5d and Ba 5p."], "caution": "Some of these results are doubtful; see the notes after them.", "structure": {"cell": {"a": 5.32, "b": 15.85, "c": 3.72}, "sites": [["Ba", "2a", 0, 0, 0], ["Ca", "4i", 0, 0.3316, 0], ["Au", "2c", 0.5, 0, 0.5], ["Au", "4j", 0, 0.181, 0.5]], "relaxed_in": "r²SCAN", "starting_structure": "a calculated one from the Alexandria database"}, "values": {"filled_shells": {"Ba 5p": {"electrons_per_atom": 6.0, "centre_eV": -14.12, "lower_mark_eV": -14.6, "upper_mark_eV": -13.5}, "Au 5d": {"electrons_per_atom": 9.8, "centre_eV": -4.68, "lower_mark_eV": -5.1, "upper_mark_eV": -4.1}}, "states_at_the_fermi_level_per_eV_per_atom": 0.62, "mean_states_per_eV_per_atom_in_ranges_from_the_fermi_level": {"−1.5 to 0 eV": 0.31, "−0.3 to 0 eV": 0.6, "0 to 0.3 eV": 0.62, "0 to 1.5 eV": 0.62}, "shares_at_the_fermi_level_percent": {"Ca 3d": 31, "Ba 5d": 24, "Au 5d": 4, "the rest": 41}, "states_at_the_fermi_level_per_eV_per_atom_of_its_element": {"Ba 5d": 0.89, "Ca 3d": 0.57, "Au 5d": 0.05}}, "ground_state": {"method": "r²SCAN", "program": "our DFT code", "energy_above_hull_meV_per_atom": 67, "magnetic_order": "none"}, "notes_on_the_results": {"notes": ["Within 1.5 eV of the Fermi level the density of states, per eV and atom and averaged over about 0.1 eV, is highest (0.72) at +1.45 eV. Within 1.5 eV of the Fermi level it is lowest (0.11) at the lower end of that range.", "The rest of the states lies in shells that aren't named, such as most elements' outer s, or in no orbital, as between the atoms. At the Fermi level it is so large that the named shells are a poor description. Most metals' empty p shells aren't projected on, so their neighbours' counts and shares take in part of that weight."]}, "run_times": {"this_property": ["Our DFT code, r²SCAN single point with density of states, 2 runs (6 atoms, 490 k-points, 3,042-point k-mesh for the density of states): 33 to 39 s each on 16 vCPUs (Intel Xeon).", "Of these, the runs added for the analysis of the shells (methods run: r²SCAN) used 8.8 vCPU-minutes.", "Of these, the runs added for the analysis of the Fermi level (methods run: r²SCAN) used 10 vCPU-minutes.", "A calculation may also rest on runs that weren't added for it."]}}